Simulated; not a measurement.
{"formula": "CoNi6Sn", "space_group": "P-6m2", "property": "Bader charges", "method": {"name": "r²SCAN, with Bader's analysis of the density", "program": "our DFT code", "known_error": "In our tests on over 100 crystals, our DFT code's and VASP's mean charges of an element differed by 0.01 e in the median, and by about 0.3 e at most, in perchlorates, where our DFT code's match a calculation with all the electrons."}, "notes": ["A Bader charge is not an oxidation state: in a salt it's usually smaller, and in an alloy it also counts how the atoms share the space.", "Our own script averages the atoms' charges, and gives any maximum of the density on a bond between two like atoms of a non-metal or metalloid to those atoms.", "Electrons between the atoms, as in an electride, count as an atom's unless the density has a maximum there.", "The values leave out spin–orbit coupling.", "The remaining notes are on the crystal's structure and ground state.", "r²SCAN puts the magnetic metals Cr, Fe and Co too low in energy beside many of their compounds, so one that has been made can seem unstable, most of all where that element is among its competing phases.", "r²SCAN can give a metal moments that are too large, or that the real one lacks, and can choose the wrong order."], "structure": {"cell": {"a": 5.094, "c": 4.144}, "sites": [["Co", "1a", 0, 0, 0], ["Ni", "3j", 0.5093, 0.4907, 0], ["Ni", "3k", 0.8351, 0.1649, 0.5], ["Sn", "1d", "1/3", "2/3", 0.5]], "relaxed_in": "r²SCAN", "starting_structure": "a calculated one from the Open Quantum Materials Database"}, "values": {"mean_charges_e": {"Co": 0.26, "Ni": -0.14, "Sn": 0.57}, "mean_basin_volumes_Å3": {"Co": 11.1, "Ni": 11.3, "Sn": 14.2}}, "ground_state": {"method": "r²SCAN", "program": "our DFT code", "energy_above_hull_meV_per_atom": 85, "magnetic_order": "ferromagnetic"}, "run_times": {"this_property": ["Our DFT code, r²SCAN single point with Bader charges (8 atoms, 1,200 k-points, spin-polarised): 3.7 min on 4 vCPUs (Intel Xeon)."]}}